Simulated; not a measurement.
{"property": "how strain changes a hop's barrier", "host": "zinc-blende GaAs", "formula": "GaAs", "defect": "an interstitial Si", "symbol": "Si_i", "method": "Plane-wave PAW DFT, in a supercell of 256 sites with one k-point away from Γ, Gaussian smearing of 0.01 eV and no symmetry, at 0 K and without vibrations, dispersion or spin–orbit coupling. The starts are the lowest form and the highest saddle of the lowest path for long-range travel that a search with elastic bands had found in r²SCAN, without strain and with an older build. r²SCAN relaxed the atoms to 0.005 eV/Å without strain, and to 0.01 at each strain of the series. The saddle, to twice those forces, came from a minimum-mode search that tested its curvature and order once but not its ends, and was mostly followed by relaxations across that mode and our own Newton steps along it. HSE06 and PBEsol each moved the atoms again, without strain. Each method has its own lattice and elastic constants, and its cutoff's middle is 450 eV in r²SCAN, 390 eV in HSE06 and 390 eV in PBEsol. Each relaxed cell was searched for lower electronic states. A strained one starts from the unstrained structure and magnetic order, so another form may come lower under strain. Dipoles come from the stress less the perfect supercell's, averaged over the defect's own symmetry. Charged formation energies have Kumagai and Oba's correction, with r²SCAN's static permittivity and its slope in the strain. Their dipoles take the band edge's own slope, in place of the program's estimated offset. A barrier is a plain difference of energies.", "known_error": "This kind missed its check against measurements. The main methods missed five measured migration volumes, all small, by 93% of their mean size on average. Only one was in a host with a gap, germanium, where r²SCAN has the right sign but over twice the size. No saddle's anisotropy was checked. A migration volume can depend on the supercell's size, mostly in oxides and Ge. In r²SCAN a larger supercell changed 13 of 77 migration volumes by over 10% and 0.5 Å³, with a median of 19% among those. Ten of them were among the 32 in oxides, and two among the five in Ge.", "definitions": "Strain and stress are positive in tension. The conventional cell's a lies along x and its b in the plane of x and y, and tensors are listed as xx, yy, zz, yz, xz and xy. The elastic dipole is minus the formation energy's slope in the strain, with the atoms' chemical potentials fixed. The relaxation volume is that energy's slope in the pressure, where 1 Å³ is 6.24 meV/GPa. It's the crystal's change of volume at a fixed number of sites. An atom's listed neighbours are only its nearest, and may leave out bonds that are over about a tenth longer. A charged defect's values depend on where its electrons go, and have the Fermi level tied to the valence band's top unless they name the conduction band. Where a strain splits either edge, dipoles and slopes take its mean. The barrier is the saddle's energy over the lowest form's, which needn't lie beside it, and leaves out the defect's formation. The migration dipole is the saddle's less the mean over the lowest form's orientations, and a positive migration volume means that pressure raises the barrier. Under biaxial strain the crystal is a film on the named plane with a free face, and under uniaxial stress a bar along the named direction with free sides, both by linear elasticity. Slopes are for the printed orientation under each equivalent plane or direction. The series takes at each sign the one that lowers the energy most, as if the defect could turn, and does so for the form and the saddle separately, so it gives the easiest copy of this hop, which needn't be enough for long-range travel. The barrier's slopes hold only while a strain splits the lowest form's orientations by less than kT.", "notes": ["In its lowest form the added Si has taken a site of Ga, and the atom between the sites is the Ga that it ousted.", "This charge needn't be the stable one at a given Fermi level."], "host_crystal": {"space_group": "F-43m", "a_b_c_Å": {"r²SCAN": [5.668, 5.668, 5.668], "HSE06": [5.684, 5.684, 5.684], "PBEsol": [5.659, 5.659, 5.659]}, "volume_per_atom_Å3": {"r²SCAN": 22.76, "HSE06": 22.95, "PBEsol": 22.66}, "bulk_modulus_GPa": {"r²SCAN": 72, "HSE06": 72, "PBEsol": 69}, "elastic_constants_in_r²SCAN_GPa": {"C11": 117, "C12": 50, "C44": 60}, "band_gap_eV": {"r²SCAN": 0.96, "HSE06": 1.28, "PBEsol": 0.43}, "gap_under_pressure_meV_per_GPa": {"r²SCAN": 110.7, "HSE06": 117.0, "PBEsol": 107.0}}, "lowest_form": {"charge": 2, "net_spin_μB": 0, "structure_in_r²SCAN": {"point_group_within_0.04_Å": "3m", "in_words": "One Si has 4 As at 2.43 to 2.44 Å and 1 Ga at 2.59 Å, and lies on a site of Ga, which in the perfect crystal has 4 neighbours at a mean 2.45 Å. One Ga lies between the sites, with 1 Si at 2.59 Å, 3 Ga at 2.61 Å, 3 As at 2.78 Å and 3 As at 2.99 Å.", "nearest_atoms_Å": ["Si -0.75 -0.75 -0.75", "Ga 0.75 0.75 0.75", "As -2.15 -2.15 -2.15", "As 0.62 0.62 -2.23", "As 0.62 -2.23 0.62", "As -2.23 0.62 0.62", "Ga 2.17 2.17 -0.91", "Ga 2.17 -0.91 2.17", "Ga -0.90 2.17 2.17", "As 0.64 0.64 3.53", "As 3.53 0.64 0.64", "As 0.64 3.53 0.64"]}, "Bader_charges_and_volumes_in_r²SCAN": "Si +0.96 e and 15.2 Å³; Ga +0.32 e and 15.6 Å³; the perfect host's As -0.77 e and 28.9 Å³; the perfect host's Ga +0.77 e and 16.6 Å³", "elastic_dipole_eV": {"r²SCAN": [9.0, 9.0, 9.0, -0.6, -0.6, -0.6], "HSE06": [8.8, 8.8, 8.8, -0.5, -0.5, -0.5], "PBEsol": [8.6, 8.6, 8.6, -0.4, -0.4, -0.4]}, "relaxation_volume_Å3": {"r²SCAN": 19.9, "HSE06": 19.5, "PBEsol": 19.9}, "relaxation_volume_with_the_Fermi_level_at_the_conduction_band_Å3": {"r²SCAN": 55.4, "HSE06": 57.0, "PBEsol": 54.2}}, "saddle": {"charge": 2, "net_spin_μB": 0, "structure_in_r²SCAN": {"point_group_within_0.04_Å": "m", "in_words": "One Si has 3 As at 2.36 to 2.41 Å and 1 Ga at 2.37 Å, and lies 0.57 Å from a site of Ga, which in the perfect crystal has 4 neighbours at a mean 2.45 Å. One Ga lies between the sites, with 1 Si at 2.37 Å, 1 As at 2.44 Å, 1 Ga at 2.51 Å and 2 As at 2.79 Å. The host's other largest moves are As by 0.58 Å, Ga by 0.52 Å and As by 0.40 Å.", "nearest_atoms_Å": ["Ga 0.84 0.84 0.05", "Si -0.84 -0.84 -0.05", "As -2.26 0.71 1.02", "As 0.71 -2.27 1.02", "As -1.96 -1.96 -1.86", "As 1.08 1.08 -2.36", "Ga 2.49 2.49 -0.85", "As 0.77 3.52 0.78", "As 3.52 0.77 0.78", "As 3.85 3.85 -2.17"]}, "Bader_charges_and_volumes_in_r²SCAN": "Si +0.95 e and 16.3 Å³; Ga +0.39 e and 16.8 Å³", "elastic_dipole_eV": {"r²SCAN": [10.1, 10.1, 13.0, -7.9, -7.9, 2.2], "HSE06": [9.5, 9.5, 12.4, -7.9, -7.9, 2.0], "PBEsol": [9.7, 9.7, 11.8, -7.0, -7.0, 2.2]}, "relaxation_volume_Å3": {"r²SCAN": 24.5, "HSE06": 23.2, "PBEsol": 24.1}, "relaxation_volume_with_the_Fermi_level_at_the_conduction_band_Å3": {"r²SCAN": 60.0, "HSE06": 60.7, "PBEsol": 58.3}}, "hop": {"largest_moves_between_its_ends": "Ga by (0.6, 0.6, 2.4) Å and As by (-0.8, -0.8, 0.7) Å", "barrier_eV": {"r²SCAN": 1.01, "HSE06": 1.07, "PBEsol": 1.11}, "migration_dipole_eV": {"r²SCAN": [1.1, 1.1, 4.0, -7.9, -7.9, 2.2], "HSE06": [0.7, 0.7, 3.6, -7.9, -7.9, 2.0], "PBEsol": [1.1, 1.1, 3.2, -7.0, -7.0, 2.2]}, "migration_volume_Å3": {"r²SCAN": 4.6, "HSE06": 3.8, "PBEsol": 4.2}, "slopes_of_the_barrier": {"meV_per_%_of_biaxial_strain": {"(0 0 1)": {"r²SCAN": 11, "HSE06": 16, "PBEsol": 6}, "(0 1 0), (1 0 0)": {"r²SCAN": -41, "HSE06": -37, "PBEsol": -33}}, "meV_per_%_of_strain_under_uniaxial_stress": {"[1 1 0]": {"r²SCAN": -16, "HSE06": -12, "PBEsol": -19}, "[1 -1 0]": {"r²SCAN": 28, "HSE06": 28, "PBEsol": 25}, "[1 0 -1], [0 1 -1]": {"r²SCAN": -101, "HSE06": -99, "PBEsol": -87}, "[0 1 1], [1 0 1]": {"r²SCAN": 60, "HSE06": 62, "PBEsol": 55}}}, "classical_rates_with_an_assumed_prefactor_of_1e13_per_s": {"at_400_°C": {"log10_of_hops_per_s": {"r²SCAN": 5.5, "HSE06": 5.0, "PBEsol": 4.7}, "factor_at_1_GPa_of_pressure": {"r²SCAN": 0.61, "HSE06": 0.67, "PBEsol": 0.64}, "range_of_the_methods_in_decades": 0.8}}}, "agreement_of_the_methods": "Each of the defect's volumes and slopes has 3 methods. Of the 11 that aren't close to zero, they agree on every sign, and their range is a median 12% of the largest size.", "series_in_r²SCAN": {"hydrostatic_pressure": {"volume_change_%": [-1.5, 0.0, 1.5], "pressure_GPa": [1.13, 0.0, -1.05], "lowest_form": {"mean_distance_from_Si_to_its_4_nearest_As_Å": [2.431, 2.441, 2.452]}, "saddle": {"mean_distance_from_Si_to_its_3_nearest_As_Å": [2.368, 2.378, 2.388]}, "barrier_eV": [1.037, 1.005, 0.974]}, "biaxial_strain_on_(0 0 1)_unless_another_is_named": {"strain_%": [-2.0, -1.0, 0.0, 1.0, 2.0], "stress_GPa": [-2.68, -1.29, 0.0, 1.2, 2.31], "volume_change_per_unit_strain": 1.15, "lowest_form": {"mean_distance_from_Si_to_its_4_nearest_As_Å": [2.425, 2.433, 2.441, 2.45, 2.458]}, "saddle": {"plane": ["(0 0 1)", "(0 0 1)", null, "(0 1 0)", "(0 1 0)"], "mean_distance_from_Si_to_its_3_nearest_As_Å": [2.363, 2.371, 2.378, 2.386, 2.394]}, "barrier_eV": [0.968, 0.99, 1.005, 0.961, 0.91]}, "uniaxial_stress_along_[1 1 0]_unless_another_is_named": {"strain_%": [-1.0, 0.0, 1.0], "stress_GPa": [-1.26, 0.0, 1.19], "volume_change_per_unit_strain": 0.56, "lowest_form": {"direction": ["[1 1 0]", null, "[1 -1 0]"], "mean_distance_from_Si_to_its_4_nearest_As_Å": [2.438, 2.441, 2.446]}, "saddle": {"direction": ["[0 1 1]", null, "[1 0 -1]"], "mean_distance_from_Si_to_its_3_nearest_As_Å": [2.373, 2.378, 2.381]}, "barrier_eV": [0.952, 1.005, 0.91]}}, "run_times": ["r²SCAN relaxation and search for lower states of the perfect supercell, in the DFT code (256 atoms): 281 s on 32 vCPUs (AMD EPYC).", "r²SCAN relaxation and search for lower states, in the DFT code (257 atoms): 461 s on 32 vCPUs (AMD EPYC).", "r²SCAN relaxations and searches for lower states under strain of the perfect supercell, in the DFT code, 7 runs (256 atoms): 473 to 864 s each on 32 vCPUs (AMD EPYC).", "r²SCAN relaxations and searches for lower states under strain, in the DFT code (257 atoms): 3,561 s on 32 vCPUs (AMD EPYC).", "r²SCAN saddle search and search for lower states, in the DFT code (257 atoms): 2,310 s on 32 vCPUs (Intel Xeon).", "r²SCAN saddle searches and searches for lower states under strain, in the DFT code (257 atoms): 5,554 s on 32 vCPUs (AMD EPYC).", "HSE06 relaxation and search for lower states of the perfect supercell, in the DFT code (256 atoms): 90 s on one H200.", "HSE06 relaxation and search for lower states, in the DFT code (257 atoms): 102 s on one H200.", "HSE06 saddle search and search for lower states, in the DFT code (257 atoms): 129 s on one H200.", "PBEsol relaxation and search for lower states of the perfect supercell, in the DFT code (256 atoms): 171 s on 32 vCPUs (AMD EPYC).", "PBEsol relaxation and search for lower states, in the DFT code (257 atoms): 355 s on 32 vCPUs (AMD EPYC).", "PBEsol saddle search and search for lower states, in the DFT code (257 atoms): 565 s on 32 vCPUs (AMD EPYC)."]}